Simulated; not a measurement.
{"formula": "Sc2Mn4Al3C3", "space_group": "C2/c", "property": "Bader charges", "method": {"name": "r²SCAN, with Bader's analysis of the density", "program": "our DFT code", "known_error": "In our tests on over 100 crystals, our DFT code's and VASP's mean charges of an element differed by 0.01 e in the median, and by about 0.3 e at most, in perchlorates, where our DFT code's match a calculation with all the electrons."}, "notes": ["A Bader charge is not an oxidation state: in a salt it's usually smaller, and in an alloy it also counts how the atoms share the space.", "Our own script averages the atoms' charges, and gives any maximum of the density on a bond between two like atoms of a non-metal or metalloid to those atoms.", "Electrons between the atoms, as in an electride, count as an atom's unless the density has a maximum there.", "The remaining notes are on the crystal's structure and ground state.", "r²SCAN can give a metal moments that are too large, or that the real one lacks, and can choose the wrong order."], "caution": "The crystal's structure or ground state is in some doubt; see the notes after the results.", "structure": {"cell": {"a": 9.027, "b": 5.217, "c": 13.11, "beta": 103.46}, "sites": [["Sc", "8f", 0.0428, 0.0813, 0.8871], ["Mn", "8f", 0.1083, 0.4072, 0.075], ["Mn", "8f", 0.2298, 0.4209, 0.425], ["Al", "4e", 0, 0.4266, 0.25], ["Al", "8f", 0.2443, 0.1591, 0.2504], ["C", "4c", 0.25, 0.25, 0], ["C", "8f", 0.0882, 0.2648, 0.4998]], "relaxed_in": "r²SCAN", "starting_structure": "a calculated one from the Open Quantum Materials Database"}, "values": {"mean_charges_e": {"Sc": 1.61, "Mn": 0.44, "Al": -0.14, "C": -1.52}, "mean_basin_volumes_Å3": {"Sc": 10.3, "Mn": 11.7, "Al": 16.6, "C": 11.0}}, "ground_state": {"method": "r²SCAN", "program": "our DFT code", "energy_above_hull_meV_per_atom": 11, "magnetic_order": "ferrimagnetic", "kind_of_order_is_decided_in_this_method": false}, "notes_on_the_results": {"notes": ["The remaining notes are on the crystal's structure and ground state.", "The magnetic order is undecided, since the runs disagree on how the lowest states rank.", "In its magnetic order, a distortion shifts atoms by up to 0.05 Å, which is averaged out in the structure that is given."]}, "run_times": {"this_property": ["Our DFT code, r²SCAN single point with Bader charges (24 atoms, 297 k-points, spin-polarised): 4.2 min on 16 vCPUs (AMD EPYC)."]}}